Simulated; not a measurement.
{"formula": "YSc2N3", "space_group": "P-3m1", "property": "point defect", "of": {"defect": "interstitial N"}, "method": {"name": "r²SCAN supercell at one k-point, searched from several starting structures in PBEsol, relaxed in VASP, given its energies by single points in our DFT code, corrected for its size, and set against HSE06's band edges", "program": "VASP 6.6.1 for the supercells' structures, with our DFT code for their energies, our DFT code for the band edges and the permittivity, and pydefect 0.10.1 for the correction", "known_error": "This sort of defect wasn't checked systematically, but donors' levels deeper than 0.1 eV were 0.4 eV from measured ones on average, and anion vacancies' 0.6 eV; formation energies were 0.5 eV off for Schottky and Frenkel pairs, nearly all in halides, and a like calculation of neutral oxygen vacancies was 0.8 eV off. All those tests but the oxygen vacancies' had VASP's energies for the supercells, and not our DFT code's. The cells weren't relaxed again in our DFT code, which would usually change the energies only slightly. A capture's relaxation and emission peak are more sensitive to that."}, "caution": "Some of these results are doubtful; see the notes after them.", "values": {"host_band_gap_eV": 0.91, "stable_charges": [3, 2, 1, 0, -1], "further_charges_may_be_stable": true, "transition_levels": [{"charges": "+3/+2", "above_valence_band_eV": 0.18, "below_conduction_band_eV": 0.73}, {"charges": "+2/+1", "above_valence_band_eV": 0.41, "below_conduction_band_eV": 0.5}, {"charges": "+1/0", "above_valence_band_eV": 0.77, "below_conduction_band_eV": 0.14}, {"charges": "0/-1", "above_valence_band_eV": 0.83, "below_conduction_band_eV": 0.09}], "formation_energy_with_fermi_level_at_valence_band_top_eV": {"+3": 3.15, "+2": 3.34, "+1": 3.75, "0": 4.52, "-1": 5.35}, "formation_energy_with_fermi_level_in_mid_gap_eV": 4.2, "growth_for_these_energies": {"favours_the_defect": "most", "chemical_potentials_from_elements_at_0_K_eV": {"N": -1.03}, "in_equilibrium_with": ["the phases into which the crystal would decompose, in its place", "N₂ gas at 1000 K and 1 bar"]}, "opposite_growth": {"chemical_potentials_from_elements_at_0_K_eV": {"N": -3.92}, "in_equilibrium_with": ["the phases into which the crystal would decompose, in its place", "elemental Y", "solid YN from the Materials Project"], "adds_to_formation_energy_eV": 2.89}, "unpaired_electrons": {"+3": 0, "+2": 1, "+1": 2, "0": 1, "-1": 0}, "capture_of_a_carrier": {"charge_before": 2, "captures": "electron", "zero_phonon_line_eV": 0.5, "relaxation_energy_eV": 0.48, "mean_phonon_energy_meV": 108, "huang_rhys_factor": 4.4, "classical_barrier_to_nonradiative_capture_eV": 0.0, "emission_peak_if_radiative_eV": null, "emission_width_at_300_K_eV": null}}, "structure": {"cell": {"a": 3.278, "c": 8.029}, "sites": [["Y", "1a", 0, 0, 0], ["Sc", "2d", "1/3", "2/3", 0.3404], ["N", "1b", 0, 0, 0.5], ["N", "2d", "1/3", "2/3", 0.8198]], "relaxed_in": "r²SCAN", "starting_structure": "a calculated one from the Open Quantum Materials Database"}, "ground_state": {"method": "r²SCAN", "program": "our DFT code", "energy_above_hull_meV_per_atom": 54, "magnetic_order": "none"}, "notes_on_the_results": {"notes": ["Charges from +3 to −3 were calculated, in a supercell of 54 atoms whose images lie 9.8 Å apart. There, at one mean-value k-point, away from Γ, VASP relaxed 25 defect structures with PBEsol, and then, with r²SCAN, the best at each charge that the defect held. A relaxation stops, often at its first step in the second functional, once it is predicted to gain under 4 meV more in the first or 8 meV in the second, and that gain is counted. One that runs out of steps may have up to 50 meV left. The size correction (after Kumagai and Oba) uses a static permittivity of 59.", "Aligned by the mean electrostatic potential, HSE06's valence-band top lies 0.42 eV below r²SCAN's, and its conduction-band bottom 0.13 eV above r²SCAN's, whose gap is 0.36 eV with the supercell's settings. Unless it is said below, a deep level stays put while those edges move, so its depth changes by that edge's shift.", "The formation energies and levels are from single points in our DFT code with r²SCAN, at the same k-point, on the structures that VASP relaxed: the perfect cell's and the defect's at charges of +3, +2, +1, 0, −1 and −3. The elements' energies are our DFT code's too, as the chemical potentials are. The structures, the spins, the orbitals that decide which states count and the relaxation that follows a capture are VASP's. So are r²SCAN's own gap and band edges above.", "At a charge of −1, it has 1 N at 1.32 Å. At a charge of 0, with one unpaired electron and 49% of the atoms' spin on two N, it has 1 N at 1.29 Å. At a charge of +1, with two unpaired electrons and 56% of the atoms' spin on two N, it has 1 N at 1.24 Å. At a charge of +2, with one unpaired electron and 58% of the atoms' spin on two N, it has 1 N at 1.20 Å. At a charge of +3, it has 1 N at 1.16 Å.", "These energies put the crystal 54 meV per atom above its competing phases of other formulas, so it is taken as level with them, which narrows the chemical potentials' range or fixes them. From its element at 0 K, whatever else that would form, it costs 1.03 eV less.", "At a charge of +2 the defect can capture an electron from the conduction-band bottom, which frees 0.50 eV. The atoms then move, by 0.9 amu^½ Å in mass-weighted distance, and give 0.48 eV to phonons, so the emission peaks at 0.03 eV. Of that relaxation, 0.21 eV is the correction for the cell's size, mostly for the ions' polarisation beyond it. The motion and its forces are only those within the cell. By the forces that set off that motion, the phonons' mean energy is 108 meV, and so the Huang–Rhys factor is 4.4. That makes the band 0.53 eV wide at half its height in the cold, and 0.54 eV at 300 K. The two states' parabolas cross 0.00 eV up, which is the classical barrier to capture without light. Any error in HSE06's gap passes into these energies. Stiff modes rule the phonons' mean energy, so the Huang–Rhys factor is a lower bound. By these energies so much of what the capture frees goes to phonons that it would hardly give light, so its peak and width are only for information. In our tests in GaN, this method's emission peaks were 0.15 to 0.9 eV too low.", "That near the valence-band top, and at so high a charge, (+3/+2) may not lie in the gap at all, given the error of the correction for the cell's size. The search stops at a charge of +3, though the defect has more electrons to lose. So a level may be missing, and the formation energy too high where the Fermi level is low.", "With the Fermi level at the valence-band top, the formation energy is 10.80 eV at a charge of −3. By these runs that charge is never stable, and in a larger cell the defect may not keep it.", "N₂ is taken as no richer than at 1000 K and 1 bar, and all else is at 0 K. No growth is in equilibrium with so unstable a crystal. Its own atoms' chemical potentials are on average 0.05 eV higher than those that are used, and one element's may be many times that, which would shift the formation energies, but not the levels.", "The level (+3/+2) lies inside r²SCAN's own valence band, and would leave the gap if it moved with that edge to HSE06's. The level (+2/+1) lies inside r²SCAN's own valence band, and would leave the gap if it moved with that edge to HSE06's. The level (0/−1) lies inside r²SCAN's own conduction band, and would leave the gap if it moved with that edge to HSE06's. The level (0/−1) lies so near the conduction-band bottom that the charge −1 may not be stable. The charges +2 and 0 are stable by 0.11 eV at most, which is within this method's error, so they may not all be stable. Each charge's spin was chosen at a k-point that splits degenerate levels, and in PBEsol unless another came close there, so a higher one may be the true one. Only its likeliest places were calculated, so a lower one may have been missed. Only the nearest neighbours are listed, so longer bonds may be left out.", "The remaining notes are on the crystal's structure and ground state.", "In r²SCAN, a gap as narrow as this crystal's is often half the real one, or less."]}, "run_times": {"this_property": ["Our DFT code, r²SCAN single point, 8 runs: from 7 s (6 atoms, 144 k-points) to 59 s (55 atoms, 1 k-point, spin-polarised, charged cell) on 4 vCPUs (Intel Xeon), summing to 5.1 min.", "Our DFT code, HSE06 single point with band energies (6 atoms, 243 k-points, bands at 1 k-point): 19 s on 16 vCPUs (AMD EPYC).", "Our DFT code, r²SCAN single point with band energies (6 atoms, 243 k-points, bands at 4 k-points): 4 s on 4 vCPUs (Intel Xeon 6975P-C).", "Our DFT code, r²SCAN DFPT Γ-point phonons, permittivity and Born charges with their ground state (6 atoms, 400 k-points, 1,176-point k-mesh for the density and further k-points of its own for the field's response): 26 s on 16 vCPUs (AMD EPYC).", "pydefect, finite-size charge corrections, 32 runs: 2 to 3 s each on 4 vCPUs, summing to 68 s.", "Its runs, timed or not, include those on the perfect crystal, and any on an element, but not those behind its hull of competing phases."]}}